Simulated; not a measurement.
{"formula": "Cu5Sc5O13", "space_group": "P1", "property": "magnetic ground state among collinear orders", "method": {"name": "r²SCAN", "program": "dft", "known_error": "On insulators without a U in our tests, it told rightly whether a magnet has a net moment or is an antiferromagnet in 124 of 135, missed measured ordered moments by 0.4 μB on average, and gave an order to 9 of 22 that really have none. Its competing phases and elements may have used one too. Put on one zero, their energies agreed within 0.13 meV per atom in nine of ten, but about one magnetic run in fifty ended in another state."}, "notes": ["The moments are spins alone, and a site's is that within a sphere whose radius is about 0.4 of its atom's shortest bond.", "A label such as Cu1 counts that element's sites, in the structure's order."], "caution": "Some of these results are doubtful; see the notes after them.", "values": {"magnetic_order": "ferrimagnetic", "kind_of_order_is_decided_in_this_method": true, "net_moment_μB_per_formula_unit": 0.0, "site_moments_μB": {"Cu1": 0.56, "Cu2": 0.13, "Cu3": 0.21, "Cu4": -0.55, "Cu5": -0.33, "O3": 0.06, "O6": -0.1, "O7": -0.06, "O8": -0.06, "O10": -0.03, "O12": 0.06, "O13": 0.06}, "list_of_orders": [{"order": "spins opposed in none of the Cu1–Cu4 pairs at 3.05 Å, all at 3.23 Å, all of the Cu3–Cu4 pairs at 3.26 Å and none of the Cu4–Cu5 pairs at 3.31 Å", "energy_meV_per_magnetic_atom": -2.8}, {"order": "spins opposed in none of the Cu1–Cu4 pairs at 3.05 Å, all at 3.23 Å, all of the bridged Cu2–Cu5 pairs at 3.24 Å, all of the Cu3–Cu4 pairs at 3.26 Å, all of the Cu4–Cu5 pairs at 3.31 Å and all of the Cu1–Cu2 pairs at 5.85 Å", "energy_meV_per_magnetic_atom": -2.3}, {"order": "spins opposed in none of the Cu1–Cu4 pairs at 3.05 Å, all at 3.23 Å, all of the bridged Cu2–Cu5 pairs at 3.24 Å, all of the Cu3–Cu4 pairs at 3.26 Å, all of the Cu4–Cu5 pairs at 3.31 Å and none of the Cu1–Cu2 pairs at 5.85 Å", "energy_meV_per_magnetic_atom": -2.3}, {"order": "spins opposed in all of the Cu1–Cu4 pairs at 3.05 Å, all at 3.23 Å, all of the bridged Cu2–Cu5 pairs at 3.24 Å, all of the Cu3–Cu4 pairs at 3.26 Å, none of the Cu4–Cu5 pairs at 3.31 Å and none of the Cu1–Cu2 pairs at 5.85 Å", "energy_meV_per_magnetic_atom": -2.0}, {"order": "parallel spins", "energy_meV_per_magnetic_atom": 0}]}, "structure": {"cell": {"a": 5.748, "b": 5.948, "c": 8.702, "alpha": 71.32, "beta": 70.71, "gamma": 81.2}, "sites": [["Cu", "1a", 0, 0, 0], ["Cu", "1a", 0.16, 1.0007, 0.6283], ["Cu", "1a", 0.3537, 0.0085, 0.2411], ["Cu", "1a", 0.5577, 1, 0.8449], ["Cu", "1a", 0.7501, 0.0157, 0.4428], ["Sc", "1a", 0.0619, 0.5141, 0.3305], ["Sc", "1a", 0.2613, 0.4582, 0.9442], ["Sc", "1a", 0.4607, 0.5545, 0.524], ["Sc", "1a", 0.6643, 0.5118, 0.1282], ["Sc", "1a", 0.8616, 0.4602, 0.7379], ["O", "1a", 0.1625, 0.67, 0.7115], ["O", "1a", 0.1643, 0.3328, 0.5536], ["O", "1a", 0.2903, 0.0557, 0.0381], ["O", "1a", 0.3415, 0.3321, 0.1846], ["O", "1a", 0.3866, 0.6872, 0.2847], ["O", "1a", 0.4232, 0.9568, 0.446], ["O", "1a", 0.5272, 0.3358, 0.7482], ["O", "1a", 0.5726, 0.6648, 0.8963], ["O", "1a", 0.7424, 0.3426, 0.3713], ["O", "1a", 0.813, 0.6899, 0.4996], ["O", "1a", 0.8956, 0.0486, 0.8035], ["O", "1a", 0.9147, 0.3235, 0.979], ["O", "1a", 0.9911, 0.6703, 0.0928]], "relaxed_in": "r²SCAN", "starting_structure": "a calculated one from the Materials Project"}, "ground_state": {"method": "r²SCAN", "program": "dft", "energy_above_hull_meV_per_atom": 59}, "notes_on_the_results": {"notes": ["By their coarse meshes of k-points, the list's energies can be several meV off.", "Spins are opposed in all of the Cu1–Cu4 pairs at 3.04 Å and in all at 3.25 Å.", "This is the lowest state found from 42 collinear starts. The list's distances and energies, per magnetic atom, are from rougher runs with fewer k-points, on the structure relaxed from parallel spins. The order that ends lowest has all of Cu1–Cu4 at 3.05 Å, all at 3.23 Å, all of Cu3–Cu4 at 3.26 Å and none of Cu4–Cu5 at 3.31 Å opposed. With the two compared states relaxed and with the full k-points, this state lies 4.4 meV per magnetic atom below parallel spins. The list leaves out further states, from −1.4 up. The atoms that count as magnetic here are 3/5 of the Cu.", "Without a U, the gap in r²SCAN of a compound with moments on an open d shell can be several times too narrow."]}}